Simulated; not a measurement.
{"formula": "CuAl2Si2O7F2", "space_group": "Pnma", "property": "Bader charges", "method": {"name": "r²SCAN+U (U = 3 eV on Cu), with Bader's analysis of the density", "program": "our DFT code", "known_error": "In our tests on over 100 crystals, our DFT code's and VASP's mean charges of an element differed by 0.01 e in the median, and by about 0.3 e at most, in perchlorates, where our DFT code's match a calculation with all the electrons."}, "notes": ["Sites are numbered by element in the order of the structure's list, and are given only where an element's atoms differ by 0.05 e or more.", "A Bader charge is not an oxidation state: in a salt it's usually smaller, and in an alloy it also counts how the atoms share the space.", "Our own script averages the atoms' charges, and gives any maximum of the density on a bond between two like atoms of a non-metal or metalloid to those atoms.", "The remaining notes are on the crystal's structure and ground state.", "In our tests on ten oxides and oxychlorides of divalent Cu, the gap in r²SCAN with a U missed measured ones by 0.4 eV on average, and was from 1.0 too narrow to 0.4 too wide.", "r²SCAN+U can choose the wrong magnetic order, or give one to a crystal that really has none."], "values": {"mean_charges_e": {"Cu": 1.28, "Al": 2.62, "Si": 3.33, "O": -1.62, "F": -0.91}, "charges_of_unlike_sites_e": {"O1": -1.68, "O2": -1.69, "O3": -1.58, "O4": -1.58}, "mean_basin_volumes_Å3": {"Cu": 11.7, "Al": 3.1, "Si": 2.8, "O": 14.4, "F": 12.1}}, "structure": {"cell": {"a": 8.867, "b": 14.062, "c": 4.756}, "sites": [["Cu", "4c", 0.1432, 0.25, 0.1346], ["Al", "8d", 0.1312, 0.0497, 0.0957], ["Si", "8d", 0.0618, 0.6463, 0.4043], ["O", "4c", 0.4753, 0.25, 0.7564], ["O", "8d", 0.0134, 0.5582, 0.1999], ["O", "8d", 0.0339, 0.1436, 0.3042], ["O", "8d", 0.2427, 0.6463, 0.4659], ["F", "8d", 0.2463, 0.5317, 0.8953]], "relaxed_in": "r²SCAN+U (U = 3 eV on Cu)", "starting_structure": "a calculated one from the Materials Project"}, "ground_state": {"method": "r²SCAN+U", "program": "our DFT code", "energy_above_hull_meV_per_atom": 0, "magnetic_order": "antiferromagnetic"}, "run_times": {"this_property": ["Our DFT code, r²SCAN+U single point with Bader charges (56 atoms, 72 k-points, spin-polarised): 2.3 min on 16 vCPUs (AMD EPYC)."]}}